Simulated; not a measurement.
{"material": "amorphous Sb₅₃Te₂₆Se₂₁", "family": "infrared chalcogenide glasses", "design": {"base": "Sb", "second": "Te", "second_percent": 26, "third": "Se", "third_percent": 21, "fourth": null, "fourth_percent": 0}, "nominal_atomic_percent": {"Sb": 53.0, "Se": 21.0, "Te": 26.0}, "method": "One cell of this glass, which learned potentials quenched from the melt and DFT then relaxed. One cell's values scatter about the glass's. The melts were cooled under a load, which was chosen to bring six trial glasses near their measured densities. So fast a quench leaves more disorder than a real glass has, and the composition may really crystallise or unmix. The cells were relaxed in r²SCAN+rVV10 at one k-point, without spin, first by VASP and then more tightly by our DFT code, which moved this cell's atoms by up to 1.01 Å. The density, the neighbours, the spectrum and HSE06's levels are our DFT code's, of the cells as it left them. The moduli, the formation energy and any dielectric constant are VASP's, of the cells as VASP had left them. A cell counts as relaxed if no force is over 0.15 eV/Å. A learned potential proposes how the ions follow a strain or a field, and directions in which it slides are pinned. That can leave one cell's modulus a fifth too high. The moduli are Voigt's averages, an upper bound. Neighbours are counted within 0.4 Å of the sum of their covalent radii but not across four-membered rings, and their means are over the atoms. The mean bond length averages each kind of bond's median. The formation energy is from the elements' crystals and molecules, whose runs had their own cutoff and k-meshes, with no correction. The electrons' responses are plain r²SCAN's. The spectrum is our DFT code's, of independent electrons on a 2×2×2 mesh, with the empty bands raised by HSE06's shift. Tauc's line is fitted where α is 100,000 to 400,000 per cm. The index is at 1550 nm, from that spectrum alone. The index leaves out the defects' absorption, below the Tauc gap or under 0.25 eV in r²SCAN. A nearly gapless cell's index can be a fifth from the others'. In plain r²SCAN this cell's gap is 0.43 eV at Γ, but 0.03 eV on the spectrum's mesh, so a gap at Γ overstates its band gap.", "check_against_measurements": {"summary": "Against measurements on chalcogenide films and glasses, this method's mean error, and its root-mean-square error in a change, were: density 3% low and 4% (32 cases, and 1 with no value); Young's modulus 14% low and 20% (32 cases); index 7% high and 11% (18 cases); dielectric constant κ 4% high and 24% (8 cases, and 2 with no value); Tauc gap 22% low and 29% (27 cases). Over amorphous materials of all sorts, they were 1% high and 2% for 50 bond lengths, and 1% high and 13% for 53 coordination numbers. Between like materials the Tauc gap did no better than predicting no change. There were too few cases to judge dielectric constant κ. No formation energy or thermal conductivity was compared. The check didn't have our DFT code's relaxation, spectra and levels, so the errors with those are untested.", "properties": {"density": {"bar": "met", "least_change_taken_as_resolved": "10%"}, "Young's modulus": {"bar": "missed, with an error in a change of 20%, against a bar of 13% and 44% for predicting no change", "least_change_taken_as_resolved": "22%"}, "refractive index": {"bar": "missed, with an error in a change of 11%, against a bar of 3.5% and 22% for predicting no change", "least_change_taken_as_resolved": "13%"}, "mean bond length": {"bar": "missed, with an error in a change of 2.7% among films, against a bar of 2% and 22% for predicting no change", "least_change_taken_as_resolved": "4%"}, "mean coordination number": {"bar": "missed, with an error in a change of 13% (15% among films), against a bar of 10% and 69% for predicting no change", "least_change_taken_as_resolved": "17%"}}, "failed": {"Tauc gap, between like materials": "an error in a change of 29%, against a bar of 9% and 24% for predicting no change"}}, "atoms_in_the_cell": {"Sb": 52, "Se": 21, "Te": 26}, "density_g_per_cm3": 5.69, "youngs_modulus_gpa": null, "mean_coordination": 2.667, "mean_bond_length_angstrom": 2.802, "formation_energy_ev_per_atom": -0.021, "refractive_index": null, "tauc_gap_ev": 0.701, "bulk_modulus_gpa": null, "shear_modulus_gpa": null, "hse06_gap_between_levels_at_gamma_ev": 0.542, "failures": ["It gave no response to a field. As VASP had left it, its gap in r²SCAN is under 0.25 eV on the spectrum's finer mesh, which is too narrow for a finite field, and its response is left out."], "structure_from_the_learned_potential": {"cubic_cell_side_angstrom": 14.637, "positions_angstrom": {"Sb": [[3.24, 10.025, 6.723], [0.724, 6.495, 1.722], [3.954, 6.32, 5.183], [10.395, 13.811, 3.583], [10.322, 10.385, 8.772], [13.198, 1.487, 3.781], [14.247, 8.858, 8.115], [11.704, 13.04, 13.819], [5.942, 9.567, 4.323], [1.589, 3.601, 14.375], [11.248, 2.533, 6.719], [0.575, 13.895, 11.649], [8.703, 1.43, 1.45], [9.036, 10.133, 1.2], [9.032, 8.781, 10.912], [2.98, 7.365, 0.017], [11.462, 14.074, 11.105], [14.559, 3.415, 10.844], [7.566, 13.378, 3.901], [2.295, 8.815, 9.205], [7.992, 6.652, 2.2], [6.303, 4.3, 8.074], [6.212, 2.529, 13.065], [8.252, 1.323, 11.487], [1.506, 13.738, 5.787], [3.783, 5.011, 11.372], [12.699, 9.898, 10.446], [13.247, 1.344, 12.357], [0.489, 9.805, 12.636], [6.229, 10.876, 13.055], [11.817, 9.601, 4.359], [0.719, 4.753, 6.811], [8.948, 12.52, 10.11], [7.261, 6.961, 12.823], [2.4, 2.363, 11.844], [1.326, 1.311, 2.96], [12.043, 7.154, 2.686], [3.333, 12.931, 2.02], [3.283, 10.432, 13.817], [8.973, 14.066, 7.611], [3.221, 1.919, 8.513], [11.028, 12.603, 6.141], [5.75, 13.673, 13.611], [14.556, 10.184, 3.497], [7.909, 3.985, 0.315], [1.491, 6.889, 12.224], [10.731, 4.214, 14.359], [5.082, 4.254, 2.106], [9.03, 6.463, 6.164], [10.851, 5.855, 9.332], [4.899, 12.263, 7.708], [5.345, 1.508, 5.011]], "Se": [[4.833, 7.43, 3.013], [10.432, 1.289, 8.833], [0.15, 1.658, 0.632], [11.222, 2.004, 1.039], [8.406, 8.803, 3.794], [4.559, 5.261, 14.273], [8.339, 6.755, 9.453], [11.217, 11.233, 2.399], [2.159, 10.885, 10.765], [14.298, 12.336, 13.585], [9.17, 4.176, 7.493], [0.848, 13.312, 2.703], [0.673, 11.326, 6.214], [11.282, 7.324, 7.118], [3.169, 10.379, 1.844], [11.482, 7.505, 11.38], [2.97, 2.249, 5.885], [6.374, 4.198, 11.086], [6.775, 8.367, 0.337], [10.182, 7.528, 0.866], [6.929, 11.962, 1.858]], "Te": [[10.469, 10.611, 13.221], [9.313, 1.631, 4.858], [5.722, 8.213, 6.83], [5.037, 7.889, 11.401], [5.518, 14.533, 10.978], [4.296, 13.214, 5.031], [2.453, 4.449, 3.204], [2.854, 13.373, 13.825], [13.461, 12.793, 9.589], [14.05, 5.313, 13.437], [8.79, 14.308, 13.737], [0.214, 2.311, 8.156], [13.552, 4.193, 4.573], [6.156, 1.477, 7.992], [14.125, 6.155, 9.019], [10.118, 5.221, 3.844], [2.454, 13.716, 8.563], [10.548, 3.311, 11.739], [0.879, 7.679, 4.399], [6.561, 10.7, 10.219], [13.07, 0.013, 6.292], [4.957, 1.454, 1.878], [7.765, 11.484, 6.061], [13.905, 8.926, 0.834], [6.199, 4.485, 5.125], [3.47, 5.135, 8.504]]}}, "structure_relaxed_by_dft": {"cubic_cell_side_angstrom": 14.888, "positions_angstrom": {"Sb": [[2.624, 9.795, 6.751], [1.186, 6.792, 1.42], [3.502, 6.526, 5.218], [10.088, 14.26, 3.876], [10.994, 11.019, 9.063], [13.217, 1.373, 3.691], [13.887, 8.379, 8.215], [12.214, 13.087, 14.14], [6.018, 9.727, 4.419], [2.21, 3.069, 14.821], [11.506, 2.338, 7.003], [1.023, 13.426, 11.874], [9.297, 2.464, 1.648], [9.345, 10.386, 1.222], [9.06, 8.847, 11.283], [3.632, 7.498, 14.783], [11.938, 14.282, 11.513], [0.107, 3.087, 11.164], [7.234, 13.818, 4.319], [1.746, 8.338, 9.085], [8.253, 6.69, 1.636], [6.667, 5.131, 8.762], [6.566, 2.387, 12.617], [9.283, 1.325, 12.132], [1.487, 13.612, 5.762], [4.072, 4.653, 11.418], [12.703, 9.236, 10.798], [14.201, 0.751, 12.6], [0.249, 9.443, 12.478], [6.615, 11.532, 13.537], [11.965, 9.886, 4.344], [0.353, 4.359, 6.92], [9.214, 12.792, 10.482], [7.149, 7.049, 12.54], [2.692, 2.194, 12.057], [1.128, 1.022, 3.076], [12.569, 7.502, 2.772], [3.85, 13.068, 2.239], [3.658, 11.291, 13.697], [8.845, 14.374, 7.987], [3.327, 2.095, 8.609], [10.566, 12.753, 6.303], [6.185, 0.012, 14.337], [14.813, 10.269, 3.988], [8.449, 4.45, 14.614], [2.499, 6.953, 12.221], [11.308, 4.834, 14.273], [5.366, 4.659, 2.354], [8.76, 6.867, 5.653], [10.292, 6.143, 8.893], [4.158, 11.794, 8.156], [5.653, 2.055, 5.492]], "Se": [[4.485, 7.841, 3.228], [10.538, 1.217, 9.101], [0.308, 1.342, 0.635], [11.831, 2.953, 1.14], [8.502, 8.938, 3.892], [4.695, 5.114, 14.619], [8.524, 8.114, 8.831], [11.479, 11.519, 2.388], [1.613, 10.511, 10.543], [14.679, 11.854, 13.651], [8.842, 4.501, 7.37], [0.925, 13.301, 2.996], [0.208, 11.394, 6.462], [11.187, 7.105, 6.501], [3.513, 10.676, 1.345], [11.286, 7.278, 11.717], [3.09, 1.928, 5.994], [8.117, 4.992, 10.917], [6.967, 9.202, 14.53], [10.417, 7.997, 0.772], [6.583, 12.483, 2.227]], "Te": [[10.344, 11.143, 13.507], [9.344, 1.765, 5.238], [5.394, 8.525, 6.929], [4.968, 8.084, 11.021], [6.131, 14.666, 11.54], [4.062, 12.494, 5.228], [2.648, 4.591, 3.131], [3.086, 13.997, 14.216], [13.317, 12.638, 9.628], [0.34, 5.11, 14.141], [9.292, 0.124, 14.724], [14.837, 1.991, 8.548], [13.398, 4.012, 4.662], [6.224, 2.287, 8.68], [13.677, 5.634, 8.888], [9.62, 5.173, 3.53], [2.318, 13.794, 8.701], [11.35, 3.297, 11.95], [0.013, 7.555, 4.809], [6.863, 11.085, 10.681], [13.024, 0.028, 6.217], [5.69, 1.856, 2.471], [7.762, 11.798, 6.302], [14.092, 8.958, 0.874], [5.889, 4.895, 5.486], [3.003, 4.98, 8.777]]}}, "structure_as_vasp_had_left_it": {"cubic_cell_side_angstrom": 14.859, "positions_angstrom": {"Sb": [[3.229, 10.066, 6.751], [0.853, 6.593, 1.847], [3.926, 6.489, 5.247], [10.454, 13.937, 3.644], [10.351, 10.64, 8.873], [13.229, 1.53, 3.848], [14.269, 8.729, 8.133], [11.934, 12.994, 14.008], [6.142, 9.725, 4.399], [2.169, 3.12, 14.8], [11.2, 2.546, 6.867], [0.627, 13.483, 11.72], [8.912, 2.452, 1.73], [9.075, 10.273, 1.368], [9.243, 8.903, 11.026], [3.11, 7.535, 0.111], [11.713, 14.22, 11.377], [14.735, 3.174, 11.181], [7.571, 13.604, 3.889], [2.175, 8.685, 9.1], [8.221, 6.651, 1.941], [6.469, 4.555, 8.522], [6.545, 2.573, 12.619], [9.1, 1.231, 12.213], [1.494, 13.8, 5.947], [3.9, 4.887, 11.63], [12.831, 9.851, 10.476], [13.842, 0.87, 12.621], [0.255, 9.485, 12.484], [6.368, 11.361, 13.407], [11.989, 9.806, 4.45], [0.592, 4.659, 6.981], [9.081, 12.744, 10.254], [7.376, 7.229, 12.837], [2.478, 2.28, 12.028], [1.139, 1.175, 3.08], [12.324, 7.453, 2.687], [3.295, 13.21, 2.012], [3.386, 10.926, 13.804], [8.992, 14.304, 7.703], [3.305, 1.979, 8.594], [11.137, 12.905, 6.263], [5.982, 14.207, 14.024], [14.815, 10.312, 3.783], [8.194, 4.556, 14.671], [1.837, 6.78, 12.487], [11.063, 4.761, 14.313], [5.326, 4.592, 2.249], [8.976, 6.551, 5.909], [10.67, 5.891, 9.139], [4.823, 12.341, 7.748], [5.462, 1.747, 5.195]], "Se": [[4.802, 7.687, 3.146], [10.475, 1.269, 8.989], [0.126, 1.635, 0.736], [11.49, 2.837, 1.159], [8.581, 8.918, 3.915], [4.489, 5.34, 14.627], [8.364, 7.185, 9.223], [11.39, 11.384, 2.457], [1.916, 10.667, 10.801], [14.433, 11.927, 13.626], [9.069, 4.291, 7.383], [0.799, 13.42, 2.824], [0.543, 11.392, 6.36], [11.33, 7.161, 6.899], [3.283, 10.675, 1.572], [11.524, 7.516, 11.355], [2.966, 2.181, 6.0], [7.453, 4.39, 10.965], [6.948, 8.631, 0.137], [10.417, 7.844, 0.886], [6.803, 12.025, 2.018]], "Te": [[10.046, 11.021, 13.445], [9.32, 1.542, 4.973], [5.744, 8.415, 6.947], [5.054, 7.969, 11.46], [5.917, 0.058, 11.287], [4.208, 13.336, 5.097], [2.663, 4.586, 3.249], [2.943, 13.82, 14.002], [13.517, 12.776, 9.649], [0.115, 5.009, 13.996], [9.013, 0.07, 14.809], [0.22, 2.217, 8.442], [13.579, 4.177, 4.798], [6.296, 1.731, 8.221], [14.095, 6.057, 9.105], [10.057, 5.149, 3.699], [2.449, 13.842, 8.68], [11.05, 3.317, 11.926], [0.729, 7.747, 4.669], [6.652, 11.074, 10.555], [13.093, 0.157, 6.406], [5.415, 1.775, 2.075], [7.679, 11.821, 6.127], [14.063, 8.973, 0.958], [6.153, 4.58, 5.278], [3.37, 5.053, 8.838]]}}, "electronic_dielectric_constant": null, "notes_on_the_results": {"why_null": "Values of refractive_index that aren't known to be sound are left out. Values of youngs_modulus_gpa, bulk_modulus_gpa and shear_modulus_gpa that aren't known to be sound are left out."}, "run_times": ["melt and quench on a learned NEP in LAMMPS, and an anneal on PET-MAD-S 1.6, 6 runs (99 to 101 atoms): 640 to 1,276 s each on 4 vCPUs (AMD EPYC, Intel Xeon).", "r²SCAN+rVV10 relaxation in our DFT code, 6 runs (99 to 101 atoms): 117 to 477 s each on 8 vCPUs (AMD EPYC).", "r²SCAN optical spectrum and HSE06 levels in our DFT code, 6 runs (99 to 101 atoms): 128 to 157 s each on 16 vCPUs (AMD EPYC)."]}